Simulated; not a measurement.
{"material": "amorphous Sn₅₄Zn₃₁Zr₈In₇ oxide", "family": "amorphous oxide semiconductors", "design": {"base": "Sn", "second": "In", "second_percent": 7, "third": "Zr", "third_percent": 8, "fourth": "Zn", "fourth_percent": 31}, "nominal_atomic_percent": {"In": 2.64, "O": 62.34, "Sn": 20.34, "Zn": 11.68, "Zr": 3.01}, "method": "One cell of this glass, which learned potentials quenched from the melt and DFT then relaxed. One cell's values scatter about the glass's. Springs kept the hot anions from pairing. So fast a quench leaves more disorder than a real glass has, and the composition may really crystallise or unmix. VASP then calculated the cells in r²SCAN+rVV10 at one k-point, without spin. A cell counts as relaxed if no force is over 0.15 eV/Å. A learned potential proposes how the ions follow a strain or a field, and directions in which it slides are pinned. That can leave one cell's modulus a fifth too high. The moduli are Voigt's averages, an upper bound. Neighbours are counted within 1.32 times the cation's usual distance to its three nearest anions, and their means are over the cations. The mean bond length averages each kind of bond's median. The formation energy is from the elements' crystals and molecules, whose runs had their own cutoff and k-meshes, with no correction. The electrons' responses are plain r²SCAN's. ε∞ is from our DFT code, by perturbation theory on a 3×3×3 mesh, with the cells as VASP had relaxed them. The ions' part of κ is VASP's, with Born charges from a finite field at one k-point. The spectrum is VASP's, of independent electrons on a 3×3×3 mesh, with the empty bands raised by HSE06's shift. Tauc's line is fitted where α is 30,000 to 200,000 per cm, and no gap is given where it ends well below the cells' lowest transitions. The index is at 633 nm, from our DFT code's ε∞, with that spectrum's dispersion.", "check_against_measurements": {"summary": "Against measurements on dense films and bulk glasses of oxides and oxynitrides, this method's mean error, and its root-mean-square error in a change, were: density 1% low and 5% (45 cases); Young's modulus 18% low and 21% (29 cases); index 1% high and 3% (34 cases); dielectric constant κ 3% low and 37% (76 cases); Tauc gap 13% low and 23% (31 cases, and 1 with no value). Over amorphous materials of all sorts, they were 1% high and 2% for 50 bond lengths, and 1% high and 13% for 53 coordination numbers. No formation energy or thermal conductivity was compared. Those cases had ε∞ from VASP's finite field at one k-point, so the index and κ with our DFT code's ε∞ haven't been compared with measurements.", "properties": {"density": {"bar": "met", "least_change_taken_as_resolved": "12%"}, "Young's modulus": {"bar": "missed, with an error in a change of 21% (23% among films), against a bar of 11% and 64% for predicting no change", "least_change_taken_as_resolved": "26%"}, "refractive index": {"bar": "missed, with an error in a change of 4.1% among films, against a bar of 3.5% and 19% for predicting no change", "least_change_taken_as_resolved": "7%"}, "dielectric constant κ": {"bar": "missed, with an error in a change of 37% (45% among films), against a bar of 15% and 90% for predicting no change", "least_change_taken_as_resolved": "57%"}, "mean bond length": {"bar": "missed, with an error in a change of 2.7% among films, against a bar of 2% and 22% for predicting no change", "least_change_taken_as_resolved": "4%"}, "mean coordination number": {"bar": "missed, with an error in a change of 13% (15% among films), against a bar of 10% and 69% for predicting no change", "least_change_taken_as_resolved": "17%"}}}, "atoms_in_the_cell": {"In": 4, "O": 63, "Sn": 20, "Zn": 11, "Zr": 3}, "density_g_per_cm3": 6.473, "youngs_modulus_gpa": 104.64, "mean_coordination": 5.711, "mean_bond_length_angstrom": 2.079, "formation_energy_ev_per_atom": -1.894, "static_dielectric_constant": 17.088, "refractive_index": 2.15, "bulk_modulus_gpa": 114.472, "shear_modulus_gpa": 38.823, "electronic_dielectric_constant": 4.413, "hse06_gap_between_levels_at_gamma_ev": 2.486, "failures": [], "structure_from_the_learned_potential": {"cubic_cell_side_angstrom": 10.754, "positions_angstrom": {"In": [[2.991, 1.882, 0.51], [6.346, 1.725, 10.359], [8.292, 9.491, 2.159], [2.347, 9.112, 0.654]], "O": [[4.859, 1.257, 8.79], [7.28, 3.788, 10.675], [5.183, 9.74, 6.932], [6.811, 5.974, 3.13], [8.229, 3.522, 8.013], [5.249, 9.827, 4.154], [6.36, 6.174, 0.536], [1.535, 0.603, 4.681], [6.765, 1.767, 6.541], [2.904, 9.822, 2.548], [4.111, 4.983, 2.07], [1.69, 3.573, 4.219], [10.117, 1.984, 6.042], [5.986, 8.697, 1.915], [10.305, 3.307, 0.715], [6.735, 8.27, 5.615], [7.43, 5.307, 5.681], [4.63, 1.184, 5.44], [4.703, 7.095, 6.992], [1.519, 5.36, 2.314], [9.588, 4.964, 3.085], [9.871, 5.699, 8.88], [8.238, 8.67, 8.235], [4.465, 3.812, 4.363], [4.243, 6.907, 3.936], [9.755, 2.07, 3.016], [10.535, 4.696, 6.223], [2.184, 3.748, 10.53], [6.981, 3.429, 2.753], [8.946, 7.851, 3.202], [4.048, 1.6, 2.735], [6.464, 0.728, 1.454], [3.617, 7.351, 1.088], [1.113, 6.166, 10.611], [7.857, 0.174, 3.769], [10.438, 8.513, 9.936], [4.009, 10.601, 0.187], [10.55, 10.37, 2.833], [1.65, 5.781, 8.049], [2.672, 8.616, 9.438], [0.885, 8.266, 1.875], [2.825, 2.733, 6.486], [0.762, 8.212, 7.21], [0.295, 2.786, 8.54], [7.169, 6.222, 8.549], [4.79, 2.939, 0.3], [8.431, 10.649, 6.2], [5.528, 8.803, 9.255], [9.378, 6.987, 6.225], [2.656, 8.894, 5.273], [5.124, 4.123, 7.841], [7.696, 0.763, 9.16], [9.079, 0.287, 0.709], [9.271, 6.117, 0.852], [10.1, 0.169, 8.304], [1.551, 2.11, 2.085], [2.592, 5.785, 5.743], [2.481, 0.182, 7.898], [8.069, 8.689, 0.197], [1.354, 0.452, 10.754], [10.7, 9.602, 5.298], [0.782, 7.174, 4.187], [4.157, 5.716, 9.631]], "Sn": [[0.72, 6.464, 6.101], [0.316, 4.311, 9.826], [2.997, 5.196, 3.924], [4.526, 8.305, 5.382], [2.924, 5.521, 0.465], [4.07, 10.11, 8.801], [4.774, 2.326, 7.086], [2.994, 1.963, 4.519], [8.977, 9.981, 9.665], [1.334, 9.222, 3.728], [5.232, 6.813, 2.205], [8.753, 5.22, 7.165], [10.486, 6.747, 2.435], [7.871, 4.935, 1.65], [0.323, 3.663, 2.673], [10.748, 1.061, 1.388], [5.968, 4.892, 9.58], [6.43, 7.955, 7.643], [1.085, 7.452, 9.015], [6.48, 10.738, 5.526]], "Zn": [[9.519, 8.902, 6.743], [8.921, 7.079, 9.948], [6.305, 4.425, 4.523], [3.583, 5.562, 7.593], [6.242, 8.164, 0.051], [1.613, 10.021, 6.483], [0.918, 3.198, 6.643], [7.788, 1.722, 2.556], [7.976, 6.958, 4.674], [5.076, 3.222, 2.259], [1.011, 0.986, 8.857]], "Zr": [[8.692, 1.681, 7.529], [4.836, 10.473, 2.256], [9.868, 0.575, 4.678]]}}, "structure_relaxed_by_dft": {"cubic_cell_side_angstrom": 10.744, "positions_angstrom": {"In": [[2.997, 1.891, 0.498], [6.363, 1.725, 10.35], [8.255, 9.48, 2.156], [2.323, 9.111, 0.644]], "O": [[4.871, 1.25, 8.779], [7.299, 3.779, 10.676], [5.172, 9.74, 6.918], [6.799, 5.97, 3.129], [8.209, 3.522, 8.035], [5.236, 9.817, 4.145], [6.348, 6.157, 0.538], [1.535, 0.614, 4.694], [6.768, 1.775, 6.542], [2.894, 9.819, 2.543], [4.101, 4.975, 2.067], [1.679, 3.576, 4.225], [10.1, 1.993, 6.043], [5.98, 8.688, 1.912], [10.289, 3.317, 0.716], [6.735, 8.264, 5.612], [7.407, 5.294, 5.688], [4.642, 1.196, 5.418], [4.701, 7.08, 6.983], [1.507, 5.354, 2.309], [9.567, 4.956, 3.086], [9.863, 5.699, 8.863], [8.236, 8.651, 8.243], [4.446, 3.815, 4.37], [4.231, 6.909, 3.928], [9.748, 2.071, 3.021], [10.515, 4.684, 6.2], [2.19, 3.744, 10.506], [6.971, 3.426, 2.758], [8.939, 7.845, 3.192], [4.046, 1.61, 2.721], [6.462, 0.718, 1.447], [3.604, 7.352, 1.088], [1.106, 6.163, 10.613], [7.858, 0.17, 3.772], [10.444, 8.512, 9.939], [4.006, 10.598, 0.177], [10.559, 10.372, 2.83], [1.644, 5.75, 8.056], [2.675, 8.601, 9.418], [0.884, 8.256, 1.873], [2.831, 2.736, 6.495], [0.762, 8.195, 7.201], [0.29, 2.779, 8.537], [7.165, 6.211, 8.557], [4.8, 2.953, 0.28], [8.421, 10.643, 6.2], [5.521, 8.782, 9.236], [9.357, 6.982, 6.227], [2.651, 8.884, 5.267], [5.127, 4.116, 7.837], [7.699, 0.747, 9.154], [9.074, 0.296, 0.706], [9.257, 6.122, 0.844], [10.098, 0.157, 8.282], [1.558, 2.124, 2.077], [2.588, 5.791, 5.742], [2.486, 0.18, 7.893], [8.061, 8.686, 0.201], [1.356, 0.449, 0.001], [10.692, 9.585, 5.283], [0.781, 7.152, 4.179], [4.159, 5.714, 9.622]], "Sn": [[0.707, 6.455, 6.093], [0.319, 4.313, 9.809], [2.985, 5.202, 3.92], [4.522, 8.297, 5.38], [2.925, 5.519, 0.456], [4.071, 10.097, 8.798], [4.773, 2.321, 7.08], [2.995, 1.971, 4.517], [8.989, 9.965, 9.663], [1.33, 9.204, 3.724], [5.222, 6.808, 2.2], [8.74, 5.205, 7.158], [10.473, 6.737, 2.422], [7.866, 4.934, 1.651], [0.32, 3.661, 2.675], [10.744, 1.062, 1.39], [5.963, 4.869, 9.58], [6.434, 7.932, 7.635], [1.082, 7.439, 9.005], [6.474, 10.729, 5.516]], "Zn": [[9.502, 8.898, 6.734], [8.878, 7.07, 9.915], [6.288, 4.422, 4.521], [3.58, 5.539, 7.584], [6.237, 8.149, 0.044], [1.613, 10.012, 6.481], [0.926, 3.196, 6.64], [7.782, 1.72, 2.555], [7.969, 6.945, 4.664], [5.079, 3.224, 2.252], [1.013, 0.988, 8.842]], "Zr": [[8.678, 1.677, 7.528], [4.822, 10.465, 2.247], [9.866, 0.583, 4.677]]}}, "run_times": ["r²SCAN response to a field in our DFT code, 4 runs (98 to 101 atoms): 27 to 32 s each on one H100."]}